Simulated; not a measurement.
{"formula": "Y2Rh3Au", "space_group": "R-3m", "property": "optical response and colour of a metal", "method": {"name": "r²SCAN", "program": "dft", "known_error": "In our tests on 21 metals, its reflectance near 633 nm missed the measured one by 4 percentage points in the median, but by 19 to 28 in copper, TiN and AuAl₂, and in an earlier test by 38 in VN."}, "notes": ["The spectrum is that of independent particles, without local fields or spin–orbit coupling. The free electrons' damping isn't calculated, but taken as 0.1 eV. The transitions between bands are smeared by 0.1 eV, and their lifetimes, which would smooth peaks and dips, are left out.", "A reflectance is a flat surface's at normal incidence, and the colour is that of its mirror reflection in daylight. They and ε are means over polarisations. The film is free-standing and has that mean ε, and the sunlight is AM1.5G. The sphere is far smaller than the wavelength, and a value for a range is a mean over photon energy.", "The lowest plasmon is taken as the first energy at which ε₁ rises through zero with an ε₂ under 2, or under 5 if that zero is sharp."], "structure": {"cell": {"a": 5.386, "c": 13.077}, "sites": [["Y", "6c", 0, 0, 0.376], ["Rh", "9d", 0.5, 0, 0.5], ["Au", "3a", 0, 0, 0]], "relaxed_in": "r²SCAN", "starting_structure": "a calculated one from the Alexandria database"}, "values": {"unscreened_plasma_energy_of_free_electrons_eV": 4.08, "least_unscreened_plasma_energy_over_polarisations_eV": 3.95, "polarisation_of_plasmon_and_onset": "none, as they are those of the mean ε", "lowest_plasmon_eV": null, "interband_onset_eV": null, "reflectance_percent": {"450 nm": 58, "550 nm": 63, "633 nm": 60, "650 nm": 60}, "permittivity_at_633_nm": {"ε1": -1.9, "ε2": 27}, "interband_ε2": {"0.5 eV": 64, "0.75 eV": 58, "1 eV": 46, "1.25 eV": 38, "1.5 eV": 30, "2 eV": 27, "3 eV": 14, "5 eV": 6.8}, "plasmonic_quality_−ε1/ε2_at_633_nm": 0.07, "colour_CIELAB": {"L*": 83, "a*": -3, "b*": 3, "C*": 4}, "sunlight_absorbed_by_an_opaque_piece_percent": 36, "daylight_through_a_10_nm_film_percent": 17, "width_of_hyperbolic_range_eV": 0.0, "absorption_of_a_small_sphere_in_water_um2_per_um3": {"400 to 700 nm": 14, "700 to 1350 nm": 4.2}, "mean_interband_ε2_from_800_to_2500_nm": 47}, "ground_state": {"method": "r²SCAN", "program": "dft", "energy_above_hull_meV_per_atom": 84, "magnetic_order": "none"}, "notes_on_the_results": {"notes": ["The free electrons' plasma energy is 4.08 eV (3.9 across c and 4.3 along c). The mean ε₁ first rises through zero at 9.45 eV, but with an ε₂ of 2.1 that is too damped to count as a plasmon. With such a loss a zero counts only if its width is under a fifth of its energy, and this one's width is 2.68 eV. The mean ε has no plasmon up to 24 eV.", "The mean ε₂ of the transitions between bands is already over 1 at 0.3 eV, the lowest energy that is looked at, so no onset is given.", "At 633 nm, by axis, ε is −3.6 + 25i across c and 1.5 + 31i along c.", "The absorption of a small sphere of it in water has no strong, clear peak between 0.5 and 5 eV, but rises to 73 μm² per μm³ by 5 eV. The sphere's plasmon needs ε₁ near −3.5 and a small ε₂.", "From 1.35 eV to 2.02 eV, ε₁ is negative for one polarisation and positive for another. But to count as hyperbolic it has to be larger in size than ε₂ in both, and no such range is 0.05 eV wide. Within that stretch it comes nearest at 1.60 eV, where ε is −8.4 + 29i across c and 4.5 + 29i along c."]}, "run_times": {"this_property": ["r²SCAN single point with independent-particle optics (6 atoms, 8×8×8 k-mesh, 105 bands, k·p interpolation between the k-points): 52 s on 4 vCPUs (AMD EPYC)."]}}